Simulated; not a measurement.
{"formula": "CeN", "space_group": "Fm-3m", "property": "a structure, formation energy and energy above competing phases from up to four learned potentials", "method": {"name": "a look by learned potentials, starting from the crystal as relaxed in r²SCAN", "program": "UPET 0.3.1; MACE 0.3.16; ASE 3.30", "run_in": "the learned potential PET-OMATPES", "as_run": ["Learned potentials relaxed the crystal again, with its symmetry kept, so the structure and all values here come from their relaxations and not from DFT's. They give no moments and no gap. This is PET-OMATPES's structure."], "in_general": "Up to four learned potentials, and not DFT, relax the crystal, its elements and its likeliest competing phases: PET-MAD 1.6 and PET-OMATPES, which learned r²SCAN, and PET-OMat and MACE-MPA-0, which learned PBE. The first that suits it gives the values. None has dispersion or tells magnetic orders apart. For nine in ten dense, nonmagnetic crystals, volume was within 1% of r²SCAN's, and energy above competing phases within 25 meV per atom. ASE relaxes each structure, and our own scripts compare their energies. A gas is taken as a solid, with a fixed correction to r²SCAN's gas in the potentials that learned that functional."}, "notes": ["potential | learned from | space group | volume (Å³ per atom) | formation energy (eV per atom) | height above the lowest mixture (meV per atom)", "PET-MAD is left out, since it didn't learn Ce soundly.", "Fixed settings of the potentials' relaxations of a crystal and its competing phases, unless a run says otherwise: BFGS moves the atoms and the cell together, in steps of up to 0.15 Å, until the forces are under 0.003 eV/Å or ten energies in a row lie within 0.04 meV per atom. It stops after 300 steps, or fewer in a cell of over 20 atoms, and has then settled only if its energy moved by under 2 meV per atom in the last fifth of those steps."], "values": {"volume_in_a_learned_potential_at_its_own_relaxed_structure_in_Å³_per_atom": 16.04, "formation_energy_in_a_learned_potential_at_its_own_relaxed_structures_in_eV_per_atom": -1.722, "energy_above_competing_phases_in_a_learned_potential_at_its_own_relaxed_structures_in_meV_per_atom": -177}, "structure": {"cell": {"a": 5.08}, "sites": [["Ce", "4a", 0, 0, 0], ["N", "4b", 0.5, 0.5, 0.5]], "relaxed_in": "r²SCAN", "starting_structure": "a measured one from the Crystallography Open Database"}, "notes_on_the_results": {"notes": ["Learned potentials relaxed the crystal again, with its symmetry kept, so the structure and all values here come from their relaxations and not from DFT's. They give no moments and no gap. This is PET-OMATPES's structure.", "Relaxed CeN: space group Fm-3m, 2 atoms in the primitive cell, 16.04 Å³ per atom, 7.98 g/cm³", "{\"group\": \"Fm-3m\", \"cell\": {\"a\": 5.044}, \"sites\": [[\"Ce\", \"4a\", 0, 0, 0], [\"N\", \"4b\", 0.5, 0.5, 0.5]]}", "Neighbours: Ce has 6 N at 2.52 Å and 12 Ce at 3.57 Å [CeN₆ octahedron]. N has 6 Ce at 2.52 Å.", "PET-OMATPES | r²SCAN | Fm-3m | 16.04 | −1.722 | −177", "PET-OMat | PBE | Fm-3m | 16.09 | −1.499 | −157", "MACE-MPA-0 | PBE | Fm-3m | 16.05 | −1.495 | −155", "Each potential's energies are on its own scale. It relaxed the elements too, and the listed phases that were likeliest to compete: 3 compounds of other formulas. In PET-OMATPES the energy above these competing phases is −177 meV per atom, which is the height above the mixture.", "In each potential, the lowest mixture is 61% Ce₆N₅ (from Alexandria, space group C2/m) and 39% Ce₃N₄ (structure by analogy, space group R-3m), by atoms.", "Relaxing the crystal took 2 steps in PET-OMATPES (from PET-OMat's result), 3 steps in PET-OMat and 2 steps in MACE-MPA-0."]}, "run_times": {"this_calculation": ["The learned potentials MACE-MPA-0, PET-OMat and PET-OMATPES, relaxation in each, 7 runs: from 12 s (1 atom) to 23 s (7 atoms) on 4 vCPUs, summing to 2.1 min.", "The learned potentials MACE-MPA-0, PET-MAD, PET-OMat and PET-OMATPES, relaxation in each (8 atoms): 20 s on 4 vCPUs (Intel Xeon).", "Together these used 9.6 vCPU-minutes."]}}